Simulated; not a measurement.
{"material": "Pt₃Ga on N-terminated diamond(001)", "family": "contacts to diamond", "design": {"semiconductor": "diamond", "face": "(001)", "contact": "Pt3Ga", "termination": "N"}, "name": "Pt₃Ga on N-terminated diamond(001)", "semiconductor": "diamond", "semiconductor_face": "(001)", "contact": "Pt3Ga", "contact_structure": "relaxed from COD 1523390", "contact_space_group": "P4/mbm", "spin": "none, so any magnetic order is left out", "terminating_element": "N", "segregated_element": null, "method": "Periodic cells of alternating semiconductor and contact, each with two interfaces and its own orientation of the contact, which takes the strain. The learned potential PET-MAD chose each cell's endings and arrangement. Our DFT code then relaxed all but the semiconductor's middle in r²SCAN (PAW, 480 eV). A barrier joins r²SCAN's Fermi level to the bulk's HSE06 band edges through the electrostatic potential in that middle, with spin–orbit coupling in the valence edge. It and the interface energy are means of the cell's two interfaces. The interface energy is against the bulk semiconductor and the strained contact, whose strain energy is the learned potential's, at the chemical potentials given, which are in the middle of any range that is left free, and against the pure element for any added atoms. That with no reservoir has each cell at the potentials that favour it least, of those that the two crystals allow. A relaxation has settled once its forces are under 0.12 eV/Å and the next step promises under 0.03 eV, or once they are under 0.35 eV/Å and two steps have gained under 0.03 eV.", "check_against_measurements": {"summary": "This method failed its comparison with measurements on such contacts. Against published hole barriers of 38 contacts on bare or terminated diamond, it was 0.62 eV off (root mean square), and 0.31 eV too high on average. The difference between two contacts or terminations was 0.66 eV off, which ties with the 0.67 eV of predicting none. Compounds and interface energies are unchecked. That comparison came before terminated faces were made to keep their order, and a rerun of most of those cases was no better. The calculated gap is 5.30 eV, against a measured 5.47 (as quoted by Baumann and Nemanich, Journal of Applied Physics 83, 2072, 1998). So these values are this method's, and aren't known to be a real contact's.", "properties": {}}, "notes": ["with one cell, the barrier is that of the arrangement found, and another search could give a different one", "every interface is clean and at 0 K; the search lets the outer 3 to 4 Å of each crystal mix, which for a reactive metal can take up most or all of the contact, as that may be only 11 Å thick", "the search is short and can miss the lowest arrangement, and the barriers have no image lowering or band bending", "the k-mesh is shifted to leave out the zone's centre, so states at a band's very edge aren't sampled; a negative barrier means that the Fermi level lies in the band, and its size is rough", "VASP supplied the band edges' small steps from the k-mesh to the true extrema, and the spin–orbit shift", "each face has one terminating atom for each of its outer atoms, and the search favoured arrangements that keep that layer on it under the contact"], "electron_barrier_eV": 3.23, "hole_barrier_eV": 2.07, "hse06_band_gap_eV": 5.3, "interface_energy_J_per_m2": 3.98, "interface_energy_with_no_reservoir_J_per_m2": 4.3, "values_are": "means over the cells", "cells_without_a_result": 0, "barrier_standard_error_eV": 0.17, "barrier_standard_error_is": "from the 0.17 eV by which such a contact's cells usually scatter", "chemical_potentials_against_the_elements_eV": {"C": 0.0, "Pt": -0.32, "Ga": -0.96}, "cells": [{"contact_face": "(001)", "contact_strains_percent": [2.4, 2.4], "area_angstrom2": 31.7, "formula": "C95Ga8N10Pt20", "electron_barrier_eV": 3.23, "hole_barrier_eV": 2.07, "interface_energy_J_per_m2": 3.98, "k_mesh": [6, 6, 1], "largest_force_eV_per_angstrom": 0.302, "relaxation_settled": true, "thickest_mixed_layer_angstrom": 0.0, "contact_atoms": 28, "contact_atoms_over_3.6_angstrom_from_the_semiconductors": 20, "structure_from_the_learned_potential": {"lattice_angstrom": [[2.518, 5.035, 0.0], [-5.035, 2.518, 0.0], [1.722, 1.255, 32.793]], "species": ["Pt", "Pt", "Pt", "Pt", "Ga", "Ga", "Pt", "Pt", "N", "N", "N", "N", "N", "C", "C", "C", "C", "C", "C", "C", "C", "C", "C", "C", "C", "C", "C", "C", "C", "C", "C", "C", "C", "C", "C", "C", "C", "C", "C", "C", "C", "C", "C", "C", "C", "C", "C", "C", "C", "C", "C", "C", "C", "C", "C", "C", "C", "C", "C", "C", "C", "C", "C", "C", "C", "C", "C", "C", "C", "C", "C", "C", "C", "C", "C", "C", "C", "C", "C", "C", "C", "C", "C", "C", "C", "C", "C", "C", "C", "C", "C", "C", "C", "C", "C", "C", "C", "C", "C", "C", "C", "C", "C", "C", "C", "C", "C", "C", "N", "N", "N", "N", "N", "Pt", "Ga", "Pt", "Ga", "Pt", "Pt", "Pt", "Pt", "Ga", "Ga", "Pt", "Pt", "Pt", "Pt", "Pt", "Pt", "Pt", "Pt", "Ga", "Ga"], "cartesian_positions_angstrom": [[-3.42, 4.186, -12.734], [-0.863, 3.006, -12.467], [-2.089, 6.694, -12.493], [0.525, 5.483, -12.366], [1.09, 3.581, -10.807], [-0.537, 6.496, -10.495], [-0.056, 1.217, -10.48], [-2.309, 3.826, -10.404], [-3.763, 3.787, -8.879], [-1.321, 1.252, -8.861], [1.253, 3.776, -8.822], [-1.162, 3.786, -8.789], [-1.319, 6.291, -8.776], [1.252, 5.035, -8.031], [1.253, 2.542, -8.026], [-3.785, 2.498, -8.007], [-1.244, 2.515, -8.015], [-1.25, 5.041, -7.989], [-0.006, 0.005, -7.112], [-2.516, 2.519, -7.116], [0.003, 2.507, -7.108], [-2.521, 5.03, -7.104], [0.008, 5.041, -7.102], [-2.523, 6.295, -6.227], [0.005, 1.256, -6.22], [-2.519, 3.771, -6.225], [-0.003, 3.776, -6.228], [-2.517, 1.261, -6.221], [-1.261, 3.773, -5.334], [-1.264, 6.297, -5.335], [1.255, 3.778, -5.337], [-3.77, 3.774, -5.331], [-1.259, 1.259, -5.336], [-1.26, 5.034, -4.448], [1.259, 5.036, -4.445], [-3.778, 2.519, -4.443], [-1.259, 2.514, -4.443], [-3.773, 5.037, -4.446], [0.0, 5.036, -3.561], [-2.518, 2.518, -3.561], [-2.518, 5.036, -3.561], [0.0, 0.0, -3.561], [0.0, 2.518, -3.561], [0.0, 6.294, -2.67], [-2.518, 3.777, -2.67], [-2.518, 6.294, -2.67], [0.0, 1.259, -2.67], [0.0, 3.777, -2.67], [1.259, 3.777, -1.78], [-1.259, 1.259, -1.78], [-1.259, 3.777, -1.78], [-1.259, 6.294, -1.78], [-3.777, 3.777, -1.78], [1.259, 5.036, -0.89], [-1.259, 2.518, -0.89], [-1.259, 5.036, -0.89], [-3.777, 2.518, -0.89], [1.259, 2.518, -0.89], [-2.518, 5.036, 0.0], [0.0, 0.0, 0.0], [0.0, 2.518, 0.0], [0.0, 5.036, 0.0], [-2.518, 2.518, 0.0], [-2.518, 6.294, 0.89], [0.0, 1.259, 0.89], [0.0, 3.777, 0.89], [-2.518, 1.259, 0.89], [-2.518, 3.777, 0.89], [-1.259, 3.777, 1.78], [-1.259, 6.294, 1.78], [-3.777, 3.777, 1.78], [1.259, 3.777, 1.78], [-1.259, 1.259, 1.78], [-1.259, 5.036, 2.67], [-3.777, 2.518, 2.67], [1.259, 2.518, 2.67], [1.259, 5.036, 2.67], [-1.259, 2.518, 2.67], [0.0, 2.518, 3.561], [0.0, 5.036, 3.561], [-2.518, 2.518, 3.561], [-2.518, 5.036, 3.561], [0.0, 0.0, 3.561], [-0.002, 1.263, 4.45], [-0.0, 3.772, 4.451], [-2.517, 6.289, 4.447], [-2.522, 3.778, 4.452], [0.006, 6.296, 4.446], [-1.26, 3.782, 5.342], [1.264, 3.784, 5.338], [-3.782, 3.781, 5.34], [-1.258, 1.26, 5.347], [-1.255, 6.303, 5.34], [-1.256, 2.525, 6.234], [-3.784, 2.528, 6.235], [1.259, 2.523, 6.232], [-1.264, 5.038, 6.234], [1.25, 5.034, 6.233], [-2.522, 2.531, 7.106], [-0.002, 5.036, 7.116], [0.009, 2.527, 7.124], [-0.014, 0.01, 7.12], [-2.526, 5.038, 7.126], [-2.525, 1.271, 7.991], [-0.007, 1.278, 8.022], [-2.5, 6.297, 8.013], [-0.027, 3.783, 8.04], [-2.513, 3.776, 8.04], [-1.257, 6.234, 8.781], [-1.274, 1.362, 8.805], [-1.256, 3.774, 8.839], [-3.775, 3.73, 8.866], [1.247, 3.8, 8.898], [1.199, 5.262, 10.424], [-3.969, 2.047, 10.466], [-3.748, 4.985, 10.496], [-1.051, 3.616, 10.817], [-2.947, 3.046, 12.368], [-1.651, 5.491, 12.455], [-0.476, 1.659, 12.508], [0.862, 4.136, 12.745], [-1.113, 3.591, 14.338], [-2.218, 7.39, 14.326], [-3.513, 4.72, 14.555], [0.146, 6.16, 14.493], [-1.482, 4.99, 16.46], [-3.369, 2.761, 16.482], [1.332, 4.371, 16.319], [-0.57, 2.141, 16.331], [0.338, 6.11, 18.305], [-3.652, 4.868, 18.24], [-0.986, 3.504, 18.468], [-2.36, 7.396, 18.451]]}, "structure_relaxed_in_r2scan": {"lattice_angstrom": [[2.518, 5.035, 0.0], [-5.035, 2.518, 0.0], [1.87, 1.115, 32.713]], "species": ["Pt", "Pt", "Pt", "Pt", "Ga", "Ga", "Pt", "Pt", "N", "N", "N", "N", "N", "C", "C", "C", "C", "C", "C", "C", "C", "C", "C", "C", "C", "C", "C", "C", "C", "C", "C", "C", "C", "C", "C", "C", "C", "C", "C", "C", "C", "C", "C", "C", "C", "C", "C", "C", "C", "C", "C", "C", "C", "C", "C", "C", "C", "C", "C", "C", "C", "C", "C", "C", "C", "C", "C", "C", "C", "C", "C", "C", "C", "C", "C", "C", "C", "C", "C", "C", "C", "C", "C", "C", "C", "C", "C", "C", "C", "C", "C", "C", "C", "C", "C", "C", "C", "C", "C", "C", "C", "C", "C", "C", "C", "C", "C", "C", "N", "N", "N", "N", "N", "Pt", "Ga", "Pt", "Ga", "Pt", "Pt", "Pt", "Pt", "Ga", "Ga", "Pt", "Pt", "Pt", "Pt", "Pt", "Pt", "Pt", "Pt", "Ga", "Ga"], "cartesian_positions_angstrom": [[-3.501, 4.178, -12.786], [-0.943, 3.012, -12.486], [-2.255, 6.701, -12.7], [0.396, 5.488, -12.33], [0.997, 3.583, -10.857], [-0.895, 6.558, -10.652], [-0.129, 1.176, -10.53], [-2.362, 3.831, -10.434], [-3.779, 3.789, -8.883], [-1.317, 1.254, -8.859], [1.269, 3.77, -8.85], [-1.193, 3.778, -8.822], [-1.278, 6.299, -8.79], [1.25, 5.032, -8.051], [1.25, 2.541, -8.038], [-3.779, 2.509, -8.015], [-1.254, 2.513, -8.029], [-1.25, 5.037, -8.015], [-0.003, 0.002, -7.123], [-2.516, 2.521, -7.121], [-0.002, 2.519, -7.119], [-2.521, 5.033, -7.121], [0.001, 5.034, -7.115], [-2.522, 6.297, -6.236], [0.004, 1.26, -6.239], [-2.521, 3.774, -6.238], [-0.001, 3.779, -6.234], [-2.518, 1.259, -6.233], [-1.263, 3.776, -5.346], [-1.264, 6.292, -5.343], [1.256, 3.78, -5.343], [-3.774, 3.775, -5.34], [-1.253, 1.258, -5.345], [-1.257, 5.032, -4.455], [1.258, 5.037, -4.452], [-3.778, 2.516, -4.453], [-1.26, 2.516, -4.454], [-3.776, 5.039, -4.454], [0.0, 5.036, -3.561], [-2.518, 2.518, -3.561], [-2.518, 5.036, -3.561], [0.0, 0.0, -3.561], [0.0, 2.518, -3.561], [0.0, 6.294, -2.67], [-2.518, 3.777, -2.67], [-2.518, 6.294, -2.67], [0.0, 1.259, -2.67], [0.0, 3.777, -2.67], [1.259, 3.777, -1.78], [-1.259, 1.259, -1.78], [-1.259, 3.777, -1.78], [-1.259, 6.294, -1.78], [-3.777, 3.777, -1.78], [1.259, 5.036, -0.89], [-1.259, 2.518, -0.89], [-1.259, 5.036, -0.89], [-3.777, 2.518, -0.89], [1.259, 2.518, -0.89], [-2.518, 5.036, 0.0], [0.0, 0.0, 0.0], [0.0, 2.518, 0.0], [0.0, 5.036, 0.0], [-2.518, 2.518, 0.0], [-2.518, 6.294, 0.89], [0.0, 1.259, 0.89], [0.0, 3.777, 0.89], [-2.518, 1.259, 0.89], [-2.518, 3.777, 0.89], [-1.259, 3.777, 1.78], [-1.259, 6.294, 1.78], [-3.777, 3.777, 1.78], [1.259, 3.777, 1.78], [-1.259, 1.259, 1.78], [-1.259, 5.036, 2.67], [-3.777, 2.518, 2.67], [1.259, 2.518, 2.67], [1.259, 5.036, 2.67], [-1.259, 2.518, 2.67], [0.0, 2.518, 3.561], [0.0, 5.036, 3.561], [-2.518, 2.518, 3.561], [-2.518, 5.036, 3.561], [0.0, 0.0, 3.561], [-0.006, 1.258, 4.453], [0.001, 3.778, 4.453], [-2.518, 6.292, 4.456], [-2.524, 3.776, 4.452], [0.001, 6.29, 4.454], [-1.262, 3.777, 5.34], [1.26, 3.778, 5.344], [-3.784, 3.78, 5.342], [-1.261, 1.262, 5.349], [-1.257, 6.292, 5.349], [-1.257, 2.523, 6.237], [-3.781, 2.521, 6.239], [1.257, 2.518, 6.239], [-1.262, 5.029, 6.242], [1.252, 5.034, 6.236], [-2.517, 2.521, 7.113], [0.002, 5.031, 7.121], [0.003, 2.516, 7.126], [-0.011, 0.002, 7.122], [-2.526, 5.033, 7.128], [-2.518, 1.263, 8.012], [-0.003, 1.264, 8.036], [-2.509, 6.293, 8.021], [-0.028, 3.775, 8.043], [-2.516, 3.767, 8.052], [-1.261, 6.257, 8.785], [-1.264, 1.329, 8.828], [-1.256, 3.773, 8.847], [-3.775, 3.72, 8.864], [1.244, 3.786, 8.897], [1.207, 5.224, 10.474], [-4.012, 1.836, 10.573], [-3.72, 4.91, 10.546], [-1.001, 3.503, 10.827], [-2.852, 2.906, 12.325], [-1.562, 5.326, 12.486], [-0.393, 1.545, 12.607], [0.95, 4.03, 12.812], [-0.984, 3.451, 14.492], [-2.2, 7.261, 14.461], [-3.342, 4.543, 14.5], [0.134, 6.136, 14.446], [-1.574, 5.325, 16.468], [-2.874, 2.811, 16.559], [0.944, 4.104, 16.17], [-0.359, 1.589, 16.201], [0.492, 5.921, 18.249], [-3.691, 4.804, 18.199], [-0.95, 3.441, 18.241], [-2.286, 7.199, 18.191]]}}], "notes_on_the_results": {"notes": ["the search could add or remove atoms at the chemical potentials given, as if from a reservoir, and the interface energy includes what that gained; had the two crystals been their only source, with pure elements left over, the same cells would give 4.30 J/m², or less if those elements reacted in turn"]}, "run_times": ["structure search with the learned potential PET-MAD (133 atoms): 1,397 s on 16 vCPUs (AMD EPYC).", "r²SCAN relaxation in our DFT code (133 atoms): 208 s on 16 vCPUs (Intel Xeon).", "r²SCAN single point in our DFT code (133 atoms): 301 s on 16 vCPUs (AMD EPYC)."]}